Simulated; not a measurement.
{"formula": "Ca12PtZn6", "space_group": "Im-3", "property": "orbital make-up of the electronic states", "method": {"name": "r²SCAN, with Löwdin's projections of the states", "program": "our DFT code", "known_error": "In our tests on 61 crystals, our DFT code and VASP agreed within 0.05 eV on a centre and 1 point on a share nine times in ten, but another choice of orbitals often changes a share by 10 to 60% of itself, and typically moves a centre by 0.1 eV, or by 0.3 for an early metal's d and 0.7 for a metal's p."}, "notes": ["Our DFT code projects the states on free atoms' orbitals, made orthogonal by Löwdin's method, and our own script averages over energy, so counts and shares are approximate.", "A shell's centre is the mean energy of the middle 80% of its filled states, over all its element's atoms, and its marks are the means around their 10% and 90% points. Its count includes its share of the bonds, so a formally empty shell has one too.", "In our tests against measurement (in arXiv:1505.05245 and arXiv:2007.11150), r²SCAN put the d states of Zn and Cd 1.6 to 3.2 eV too high.", "Energies are from the Fermi level, and states are counted down to −12 eV, or −17 for Zn 3d. A shell may have gaps between its marks, so its centre is a mean and needn't be a level. Weight in a distant band can pull a mark far out, and the centre too.", "Densities of states are of both spins, and are converged to about 5%, except beside narrow peaks and in dips. Those at the Fermi level are averaged over about 0.1 eV, so beside a steep edge they take in its tail.", "The empty d shell of Ca is projected on for the shares, and not for the counts.", "The d shell of Ca is wide enough to take in part of the neighbours' states, so its weight at the Fermi level can be too high.", "These states are calculated without spin–orbit coupling, which would split Pt 5d."], "caution": "Some of these results are doubtful; see the notes after them.", "structure": {"cell": {"a": 10.306}, "sites": [["Ca", "24g", 0, 0.1813, 0.2867], ["Pt", "2a", 0, 0, 0], ["Zn", "12e", 0.1228, 0, 0.5]], "relaxed_in": "r²SCAN", "starting_structure": "a calculated one from the Alexandria database"}, "values": {"filled_shells": {"Pt 5d": {"electrons_per_atom": 9.5, "centre_eV": -2.43, "lower_mark_eV": -2.5, "upper_mark_eV": -2.1}, "Zn 3d": {"electrons_per_atom": 10.0, "centre_eV": -7.38, "lower_mark_eV": -7.7, "upper_mark_eV": -7.2}}, "states_at_the_fermi_level_per_eV_per_atom": 0.85, "mean_states_per_eV_per_atom_in_ranges_from_the_fermi_level": {"−1.5 to 0 eV": 0.55, "−0.3 to 0 eV": 0.69, "0 to 0.3 eV": 1.02, "0 to 1.5 eV": 0.78}, "shares_at_the_fermi_level_percent": {"Ca 3d": 60, "Pt 5d": 1, "the rest": 40}, "states_at_the_fermi_level_per_eV_per_atom_of_its_element": {"Ca 3d": 0.8, "Pt 5d": 0.11, "Zn 3d": 0.007}}, "ground_state": {"method": "r²SCAN", "program": "our DFT code", "energy_above_hull_meV_per_atom": 104, "magnetic_order": "none"}, "notes_on_the_results": {"notes": ["Within 1.5 eV of the Fermi level the density of states, per eV and atom and averaged over about 0.1 eV, is highest (1.25) at +0.30 eV. It stays above half of that from −0.23 to +0.53 eV. Within 1.5 eV of the Fermi level it is lowest (0.23) at the lower end of that range.", "The rest of the states lies in shells that aren't named, such as most elements' outer s, or in no orbital, as between the atoms. At the Fermi level it is so large that the named shells are a poor description. Most metals' empty p shells aren't projected on, so their neighbours' counts and shares take in part of that weight."]}, "run_times": {"this_property": ["Our DFT code, r²SCAN single point with density of states, 2 runs (19 atoms, 5×5×5 k-mesh, 9×9×9 k-mesh for the density of states): 35 to 53 s each on 16 vCPUs (Intel Xeon).", "Of these, the runs added for the analysis of the shells (methods run: r²SCAN) used 9.3 vCPU-minutes.", "Of these, the runs added for the analysis of the Fermi level (methods run: r²SCAN) used 14 vCPU-minutes.", "A calculation may also rest on runs that weren't added for it."]}}